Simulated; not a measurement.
{"formula": "C4H6Cl2CuN2O2", "space_group": "Pc", "property": "Bader charges", "method": {"name": "r²SCAN+rVV10, with Bader's analysis of the density", "program": "our DFT code", "known_error": "In our tests on over 100 crystals, our DFT code's and VASP's mean charges of an element differed by 0.01 e in the median, and by about 0.3 e at most, in perchlorates, where our DFT code's match a calculation with all the electrons."}, "notes": ["Sites are numbered by element in the order of the structure's list, and are given only where an element's atoms differ by 0.05 e or more.", "A Bader charge is not an oxidation state: in a salt it's usually smaller, and in an alloy it also counts how the atoms share the space.", "Our own script averages the atoms' charges, and gives any maximum of the density on a bond between two like atoms of a non-metal or metalloid to those atoms.", "The remaining notes are on the crystal's structure and ground state.", "r²SCAN binds monovalent Cu in oxides too weakly against divalent Cu and the metal, by about 0.1 eV for each Cu atom in our test against measurement. So it makes Cu₂O unstable against CuO and Cu, though the real one is stable. r²SCAN binds monovalent Cu in halides too weakly against divalent Cu and the metal, by 0.3 to 0.5 eV for each Cu atom in our tests against measurement. So it makes the real CuCl, CuBr and CuI unstable, and halides with less Cu too stable.", "Without a U, the gap in r²SCAN+rVV10 of a compound with moments on an open d shell can be several times too narrow.", "r²SCAN+rVV10 can choose the wrong magnetic order, or give one to a crystal that really has none."], "caution": "The crystal's structure or ground state is in some doubt; see the notes after the results.", "structure": {"cell": {"a": 9.477, "b": 3.724, "c": 11.87, "beta": 121.13}, "sites": [["Cu", "2a", -0.0005, 0.1833, 0.0009], ["C", "2a", 0.2884, -0.0047, 0.9818], ["C", "2a", 0.3541, 0.291, 0.177], ["C", "2a", 0.4528, 0.0748, 0.5255], ["C", "2a", 0.5674, 0.0373, 0.1502], ["O", "2a", 0.0579, 0.1205, 0.656], ["O", "2a", 0.3185, 0.4707, 0.2466], ["N", "2a", 0.2394, 0.1606, 0.0554], ["N", "2a", 0.5173, 0.2159, 0.2211], ["H", "2a", 0.1504, 0.2957, 0.6888], ["H", "2a", 0.1914, 0.0892, 0.3848], ["H", "2a", 0.4884, 0.2157, 0.4646], ["H", "2a", 0.6031, 0.3137, 0.3126], ["H", "2a", 0.6988, -0.0064, 0.1965], ["H", "2a", 0.9662, 0.2364, 0.6563], ["Cl", "2a", 0.7527, 0.2724, 0.9811], ["Cl", "2a", 0.9365, 0.4481, 0.3325]], "relaxed_in": "r²SCAN+rVV10", "starting_structure": "a measured one from the Crystallography Open Database"}, "values": {"mean_charges_e": {"Cu": 1.08, "C": 0.75, "O": -1.24, "N": -1.31, "H": 0.38, "Cl": -0.63}, "charges_of_unlike_sites_e": {"C1": 0.54, "C2": 1.92, "C3": 0.06, "C4": 0.49, "H1": 0.65, "H2": 0.16, "H3": 0.14, "H4": 0.51, "H5": 0.18, "H6": 0.63}, "mean_basin_volumes_Å3": {"Cu": 11.1, "C": 8.4, "O": 15.9, "N": 12.3, "H": 3.6, "Cl": 28.5}}, "ground_state": {"method": "r²SCAN+rVV10", "program": "our DFT code", "energy_above_hull_meV_per_atom": 159, "magnetic_order": "ferromagnetic", "kind_of_order_is_decided_in_this_method": false}, "notes_on_the_results": {"notes": ["The remaining notes are on the crystal's structure and ground state.", "The magnetic order is undecided, since the lowest states are too close to rank with confidence.", "The gap depends on the order: in r²SCAN+rVV10 and on the same k-points, another state, with opposed spins and no net moment, has a gap that is 0.05 eV wider."]}, "run_times": {"this_property": ["Our DFT code, r²SCAN+rVV10 single point with Bader charges (34 atoms, 128 k-points, spin-polarised): 37 s on 16 vCPUs (AMD EPYC)."]}}